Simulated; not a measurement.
{"formula": "Nb2Co2GaSb", "space_group": "I-42d", "property": "effective masses", "method": {"name": "r²SCAN without spin–orbit coupling or phonons, as the bare bands' conductivity masses, averaged over each edge's carriers at 300 K", "program": "The DFT code and BoltzTraP2 26.3.1", "known_error": "We have no test on the edges of a gap that may lie between d levels, whose masses depend strongly on the functional."}, "notes": ["A carrier's mass is the harmonic mean over directions.", "The distance to the next band is the least at one k-point, among the states within 0.1 eV of the edge.", "Spin–orbit coupling on its heavy atoms can change the masses markedly.", "Spin–orbit coupling splits a degenerate valence top, and can make the holes' density-of-states mass lighter.", "The remaining notes are on the crystal's structure and ground state.", "r²SCAN puts the magnetic metals Cr, Fe and Co too low in energy beside many of their compounds, so one that has been made can seem unstable, most of all where that element is among its competing phases.", "In an intermetallic compound, boride, carbide or silicide of a transition metal, the gap in r²SCAN can be too wide as well as too narrow."], "caution": "The crystal's structure or ground state is in some doubt; see the notes after the results.", "values": {"electron_mass_mₑ": 0.61, "electron_masses_by_direction_mₑ": {"in the ab plane": 0.52, "along c": 0.94}, "electron_density_of_states_mass_mₑ": 0.98, "effective_density_of_conduction_states_at_300_K_per_cm3": 2.4e+19, "conduction_bottom_at": "Γ", "distance_to_the_next_conduction_band_eV": 0.0, "hole_mass_mₑ": 0.69, "hole_masses_by_direction_mₑ": {"in the ab plane": 0.54, "along c": 1.5}, "hole_density_of_states_mass_mₑ": 1.1, "effective_density_of_valence_states_at_300_K_per_cm3": 3.1e+19, "valence_top_at": "Γ", "distance_to_the_next_valence_band_eV": 0.0}, "structure": {"cell": {"a": 5.817, "c": 11.602}, "sites": [["Nb", "8c", 0, 0, 0.2428], ["Co", "8d", 0.2483, 0.25, 0.125], ["Ga", "4a", 0, 0, 0], ["Sb", "4b", 0, 0, 0.5]], "relaxed_in": "r²SCAN", "starting_structure": "a calculated one from the Open Quantum Materials Database"}, "ground_state": {"method": "r²SCAN", "program": "dft", "energy_above_hull_meV_per_atom": 15, "magnetic_order": "none"}, "notes_on_the_results": {"notes": ["Two bands meet at the valence top.", "The remaining notes are on the crystal's structure and ground state.", "The crystal lies 15 meV per atom above another structure of this formula, one from our own calculations in space group R3m."]}, "run_times": {"this_property": ["r²SCAN single point with band energies (12 atoms, 147 k-points, bands at 30 k-points): 22 s on 4 vCPUs (AMD EPYC).", "r²SCAN single point with band energies, 5 runs (12 atoms, 147 k-points): from 19 s (bands at 142 k-points) to 37 s (bands at 320 k-points) on 16 vCPUs (AMD EPYC), summing to 2.1 min.", "BoltzTraP2, band interpolation and Boltzmann transport (12 atoms, 14 bands, 505 irreducible k-points): 19 s on 4 vCPUs (AMD EPYC).", "Together these used 37 vCPU-minutes."]}}